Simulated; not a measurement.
{"reaction": "[MoO(OH)₃(H₂O)] + C₂H₂O₄ ⇌ [MoO(C₂O₄)(OH)(H₂O)₂] + H₂O", "what": "Exchange of hydroxide, oxide or water for C₂H₂O₄, to give Mo(V) with 1 × oxalate, at a net charge of 0", "ligand": {"name": "oxalate", "as_a_neutral_molecule": "C₂H₂O₄", "SMILES_without_its_movable_protons,_and_with_its_donors_numbered": "[O-:1]C(=[O:2])C([O-:3])=[O:4]"}, "about": "An equilibrium in water at 25 °C and infinite dilution, of the sort that decides what wet etches, cleans and polishes dissolve and keep in solution. A complex here has one central atom, and is given in its lowest form found, with whatever number of bound waters that has. Ions and ligands are crossed to fill series, so many of these species would really precipitate, polymerise or react further, or form too slowly to be seen, and none of that is considered.", "series": ["Exchange of hydroxide, oxide or water for C₂H₂O₄, to give M(V) with 1 × oxalate, at a net charge of 0", "Exchange of hydroxide, oxide or water for L, with a charge of 0, to give Mo(V) with 1 × L, at a net charge of 0", "Exchange of hydroxide, oxide or water for C₂H₂O₄, to give Mo(V) with n × oxalate, at a net charge of 0", "Exchange of hydroxide, oxide or water for C₂H₂O₄, to give Mo(V) with 1 × oxalate, at a net charge of q"], "method": {"solvent": "There are two models of the water, both inside a continuum. The fuller one gives each solute 12 explicit outer waters, beyond any that are bound to its centre. The other has no outer waters. The continuum has no hydrogen bonds, and hydrates small or highly charged ions too weakly, so without outer waters a reaction that neutralises charge is often too favourable by many powers of ten.", "structures": "The learned potential OrbMol-v2, with a cheap continuum and corrections from DFT, searched the number of bound waters, the donors, the protons' places, the shape and the conformation. The lowest forms were then relaxed in B3LYP-D4 by PySCF, in C-PCM water with SMD's radii, with def2-SVP on H to F, def2-TZVP on heavier atoms (less the main groups' f functions), and diffuse functions on N, chalcogens and halogens. They were ranked by their free energy in ωB97M-V, the main method, less 8 kJ/mol for each bound water, which is our estimate of its gain from outer waters. The lowest was given outer waters, as were any close second and any likely form with one or two more bound waters, which may last only among outer ones. The lowest of those was then taken, by that method and the potential's vibrations, or by DFT's own where those were in doubt. It's used in every method. The model with no outer waters uses the form from which that cluster was begun, which needn't be its own lowest. Except under its clusters, a species is described below as it is with no outer waters.", "outer_waters": "The learned potential searched about 250 arrangements of the outer waters on that form, and B3LYP-D4 relaxed the whole of the likeliest cluster in which the solute keeps its protons and ligands. Its vibrations are from one-sided differences of DFT's forces, less the potential's estimate of their anharmonic error. A solute X has the chemical potential of X(H₂O)₁₂, less that of (H₂O)₁₂ at a twelfth of the liquid's concentration. One minimum so stands for the liquid's many arrangements. Bound waters may come off as it relaxes, which leaves more than 12 outer ones, and those further ones are subtracted at water's own chemical potential. The solute's conformation isn't searched again among the waters, so it may keep an inner hydrogen bond that they would really open. A free ligand, or an ion with only water's ligands, usually has the mean of two or three independent searches. Any CCSD(T) value with outer waters is ωB97M-V's, plus what CCSD(T) changes in the reaction without them, in which each proton is for this counted as H₃O⁺ less H₂O. There is none if a species has another form among the waters.", "free_energies": "All methods share the terms for nuclear motion: a rigid rotor with B3LYP-D4's unscaled harmonic vibrations, from differences of its forces, with Grimme's free-rotor entropy for modes under about 100 cm⁻¹. Small imaginary wavenumbers, which waters' nearly free turns often give, count as real. The terms include the spin's multiplicity and the symmetry number, which for a complex and its clusters is that of its donors on the nearest ideal polyhedron, halved if it's chiral and its ligand isn't. A linear complex has the whole molecule's, if that is larger. Other forms, conformers and orbital degeneracy aren't counted. Solutes are at 1 mol/L, and water is the pure liquid.", "stand_ins": "So it searched again, with a closed-shell element standing in for the centre, for the outer waters of [MoO(OH)₃(H₂O)], and for the outer waters of [MoO(C₂O₄)(OH)(H₂O)₂]. DFT relaxed both results with the real element, and the second was taken if it was clearly lower or a new form.", "energies": "Final energies are single points by PySCF, in the def2-TZVPD basis with density fitting, in SMD's continuum of water at 25 °C, with SMD18's radii for Br and I and at least 2 Å for each metal. Elements past Kr have def2's scalar-relativistic core potentials, and there is no other relativity, no spin–orbit coupling and no counterpoise correction. The second continuum is C-PCM, with 1.2 times the van der Waals radii (1.32 Å for H, and at least 2.4 Å for metals) and no surface tensions. The values in a vacuum are on the same structures. There most ions with two or more negative charges don't bind their last electrons, which only the basis holds in. Open shells are unrestricted. Several fillings of the centre's open shell were tried where its levels lie close.", "water": "With outer waters, a water molecule's chemical potential is the step from (H₂O)₁₂ to (H₂O)₁₃, by the means of about 16 searches of each. Without them, it's that of one molecule in the continuum, at 55.34 mol/L.", "properties": "Charges, spins and Wiberg's bond orders are of ωB97M-V's orbitals in SMD, in intrinsic atomic orbitals that are built on the free atoms' Hartree–Fock orbitals. The frontier levels are that calculation's too, where the lowest empty one is often a diffuse state, and the dipole is about the centre of mass.", "tests": "Of 464 species that were searched again with twice the starts, 13 came out over 14 kJ/mol lower with outer waters, which is 2.5 powers of ten in a constant, and 13 as much higher. The largest fall was 25 kJ/mol. Of 925 searches of outer waters on ions that had several, 1 ended over 25 kJ/mol above their middle one, or the lower of two. Such a stray is left out, but wouldn't be noticed in a complex with a ligand, which nearly always has only one. In 189 reactions with no outer waters, ωB97M-V/def2-QZVPPD was 2.9 kJ/mol from the main method on average (4.2% of their free energies' mean size). In 189 reactions with no outer waters, ωB97M-V by Psi4 was 0.9 kJ/mol from the main method on average (1.3% of their free energies' mean size).", "runs": "The runs below include those on rival forms, whose warnings needn't apply to the forms that are used."}, "results": [{"model": "with 12 outer waters", "equation": "[MoO(OH)₃(H₂O)] + C₂H₂O₄ ⇌ [MoO(C₂O₄)(OH)(H₂O)₂] + H₂O", "known_error": "We found too few measured constants of this sort to check it. As a rough guide, this is the check of our binding constants. Against 553 binding constants that were measured, or follow from measured constants, ωB97M-V's values with 12 outer waters were 2.5 powers of ten off on average (50% of their mean size), with a mean error of +1.8.", "scatter": "Independent searches of one solute's outer waters scatter by about 6 kJ/mol, which here is a standard deviation of about 1.4 in the value.", "log₁₀ K of exchange": {"ωB97M-V": 7.7, "PBE0-D3(BJ)": 7.1, "r²SCAN-D4": 6.3}, "agreement": "The 3 methods agree in sign, and span 1.4, or 18% of ωB97M-V's value. They share the structures and the model of the water, whose errors aren't in that spread."}, {"model": "with no outer waters", "equation": "[MoO(OH)₃(H₂O)] + C₂H₂O₄ ⇌ [MoO(C₂O₄)(OH)(H₂O)₂] + H₂O", "known_error": "We found too few measured constants of this sort to check it. As a rough guide, this is the check of our binding constants. Against 553 binding constants that were measured, or follow from measured constants, ωB97M-V's values with no outer waters were 9.3 powers of ten off on average (185% of their mean size), with a mean error of +9.3.", "log₁₀ K of exchange": {"ωB97M-V": 8.4, "PBE0-D3(BJ)": 7.6, "r²SCAN-D4": 7.8, "LC-ωPBE-D3(BJ)": 8.7}, "agreement": "The 4 methods agree in sign, and span 1.1, or 13% of ωB97M-V's value. They share the structures and the model of the water, whose errors aren't in that spread.", "in_another_continuum": {"ωB97M-V in C-PCM": 7.9}}], "free_energy's_parts_kJ_per_mol": {"ωB97M-V energy in a vacuum": 8.0, "ωB97M-V SMD solvation": -71.2, "B3LYP-D4 nuclear motion, with spin and symmetry": 15.3, "total with no outer waters": -47.9, "ωB97M-V change to the model with outer waters": 3.7, "total with 12 outer waters": -44.2}, "species": [{"species": "[MoO(OH)₃(H₂O)]", "spin": "doublet", "spins_tried": ["doublet"], "ωB97M-V_⟨S²⟩": 0.755, "coordination_number": 5, "shape": "distorted trigonal bipyramidal", "opposite_each_other": ["H₂O and OH"], "bonds_to_the_centre": [{"donor": "O", "B3LYP-D4_lengths_Å": [1.694], "ωB97M-V_bond_orders": [1.79]}, {"donor": "OH", "B3LYP-D4_lengths_Å": [1.934, 1.94, 1.941], "ωB97M-V_bond_orders": [0.76, 0.72, 0.72]}, {"donor": "H₂O", "B3LYP-D4_lengths_Å": [2.186], "ωB97M-V_bond_orders": [0.29]}], "ωB97M-V_charges_e": {"Mo": 1.84, "OH, on average": -0.47, "O": -0.63, "H₂O": 0.2}, "ωB97M-V_spin_on_the_centre": 0.99, "most_positive_proton": {"on": "O", "ωB97M-V_charge_e": 0.447, "B3LYP-D4_bond_length_Å": 0.973}, "ωB97M-V_levels_eV": {"highest filled": -9.042, "lowest empty": 0.038}, "ωB97M-V_dipole_D": 5.9, "ωB97M-V_SMD_solvation_energy_kJ_per_mol": -112.2, "B3LYP-D4_zero_point_energy_kJ_per_mol": 178.0, "symmetry_number": 1, "searched": {"relaxations by the learned potential": 264, "constitutions ranked by DFT": 15, "forms that DFT began to relax": 6}, "other_forms": [{"form": "[MoO(OH)₃(H₂O)₂]", "spin": "doublet", "shape": "octahedral", "donors": {"O": 1, "OH": 3, "H₂O": 2}, "free_energy_above_it_with_no_outer_waters_kJ_per_mol": {"ωB97M-V": 12.3, "PBE0-D3(BJ)": 17.5, "r²SCAN-D4": 11.6, "LC-ωPBE-D3(BJ)": 15.5}}], "forms_compared_with_outer_waters": {"about": "Each is from its own search, and as DFT left it. Their free energies are by ωB97M-V and the learned potential's vibrations, and are unsure by about 10 kJ/mol. ", "forms": [{"form": "[MoO(OH)₃(H₂O)]", "spin": "doublet", "shape": "trigonal bipyramidal", "donors": {"OH": 3, "O": 1, "H₂O": 1}, "free_energy_kJ_per_mol": 0}, {"form": "[MoO(OH)₃(H₂O)₂]", "spin": "doublet", "shape": "octahedral", "donors": {"O": 1, "OH": 3, "H₂O": 2}, "free_energy_kJ_per_mol": 7}]}, "its_clusters_with_outer_waters": [{"hydrogen_bonds_given_to_the_outer_waters": 5, "hydrogen_bonds_taken_from_them": 6, "ωB97M-V_charge_on_them_e": 0.0, "B3LYP-D4_bonds_to_the_centre_Å": {"O": [1.686], "OH": [1.956, 1.964, 1.967], "H₂O": [2.107]}, "ωB97M-V_chemical_potential_less_that_with_no_outer_waters_kJ_per_mol": -11.5}, {"hydrogen_bonds_given_to_the_outer_waters": 5, "hydrogen_bonds_taken_from_them": 5, "ωB97M-V_charge_on_them_e": 0.06, "B3LYP-D4_bonds_to_the_centre_Å": {"O": [1.688], "OH": [1.952, 1.966, 1.971], "H₂O": [2.087]}, "ωB97M-V_chemical_potential_less_that_with_no_outer_waters_kJ_per_mol": -6.6}]}, {"species": "C₂H₂O₄", "spin": "singlet", "the_ligands'_movable_protons_are_on": {"carboxyl O": 2}, "most_positive_proton": {"on": "O", "ωB97M-V_charge_e": 0.444, "B3LYP-D4_bond_length_Å": 0.978}, "ωB97M-V_most_negative_donor's_charge_e": -0.55, "ωB97M-V_levels_eV": {"highest filled": -10.83, "lowest empty": 0.26}, "ωB97M-V_dipole_D": 4.28, "ωB97M-V_SMD_solvation_energy_kJ_per_mol": -45.9, "B3LYP-D4_zero_point_energy_kJ_per_mol": 126.8, "symmetry_number": 1, "searched": {"relaxations by the learned potential": 176, "constitutions ranked by DFT": 1, "forms that DFT began to relax": 4}, "its_clusters_with_outer_waters": [{"hydrogen_bonds_given_to_the_outer_waters": 2, "hydrogen_bonds_taken_from_them": 3, "ωB97M-V_charge_on_them_e": 0.19, "ωB97M-V_chemical_potential_less_that_with_no_outer_waters_kJ_per_mol": -1.9}, {"hydrogen_bonds_given_to_the_outer_waters": 2, "hydrogen_bonds_taken_from_them": 2, "ωB97M-V_charge_on_them_e": 0.16, "ωB97M-V_chemical_potential_less_that_with_no_outer_waters_kJ_per_mol": -6.9}, {"hydrogen_bonds_given_to_the_outer_waters": 2, "hydrogen_bonds_taken_from_them": 4, "ωB97M-V_charge_on_them_e": 0.23, "ωB97M-V_chemical_potential_less_that_with_no_outer_waters_kJ_per_mol": -8.8}]}, {"species": "[MoO(C₂O₄)(OH)(H₂O)₂]", "spin": "doublet", "spins_tried": ["doublet"], "ωB97M-V_⟨S²⟩": 0.756, "coordination_number": 6, "shape": "distorted octahedral", "opposite_each_other": ["H₂O and O", "H₂O and carboxyl O of C₂O₄", "OH and carboxyl O of C₂O₄"], "bonds_to_the_centre": [{"donor": "carboxyl O of C₂O₄", "B3LYP-D4_lengths_Å": [2.018, 2.063], "ωB97M-V_bond_orders": [0.54, 0.47]}, {"donor": "O", "B3LYP-D4_lengths_Å": [1.673], "ωB97M-V_bond_orders": [1.96]}, {"donor": "OH", "B3LYP-D4_lengths_Å": [1.92], "ωB97M-V_bond_orders": [0.79]}, {"donor": "H₂O", "B3LYP-D4_lengths_Å": [2.153, 2.366], "ωB97M-V_bond_orders": [0.33, 0.18]}], "ωB97M-V_charges_e": {"Mo": 1.8, "C₂O₄": -1.24, "OH": -0.42, "O": -0.49, "H₂O, on average": 0.17}, "ωB97M-V_spin_on_the_centre": 0.98, "most_positive_proton": {"on": "O", "ωB97M-V_charge_e": 0.454, "B3LYP-D4_bond_length_Å": 0.974}, "ωB97M-V_levels_eV": {"highest filled": -9.365, "lowest empty": -0.605}, "ωB97M-V_dipole_D": 17.81, "ωB97M-V_SMD_solvation_energy_kJ_per_mol": -198.4, "B3LYP-D4_zero_point_energy_kJ_per_mol": 242.8, "symmetry_number": 0.5, "searched": {"relaxations by the learned potential": 220, "constitutions ranked by DFT": 24, "forms that DFT began to relax": 9}, "other_forms": [{"form": "[MoO(C₂O₄)(OH)(H₂O)]", "spin": "doublet", "shape": "trigonal bipyramidal", "donors": {"carboxyl O of C₂O₄": 2, "OH": 1, "O": 1, "H₂O": 1}, "free_energy_above_it_with_no_outer_waters_kJ_per_mol": {"ωB97M-V": 8.7, "PBE0-D3(BJ)": 3.0, "r²SCAN-D4": 9.4, "LC-ωPBE-D3(BJ)": 5.7}}, {"form": "[MoO(C₂HO₄)(OH)₂(H₂O)₂]", "spin": "doublet", "shape": "octahedral", "donors": {"carboxyl O of C₂HO₄": 1, "H₂O": 2, "OH": 2, "O": 1}, "the_ligands'_movable_protons_are_on": {"carboxyl O": 1}, "free_energy_above_it_with_no_outer_waters_kJ_per_mol": {"ωB97M-V": 29.0, "PBE0-D3(BJ)": 27.4, "r²SCAN-D4": 24.5, "LC-ωPBE-D3(BJ)": 31.7}}], "B3LYP-D4_harmonic_wavenumbers_cm⁻¹": "62 71 91 128 149 164 173 185 202 203 232 253 260 270 333 338 346 374 385 482 489 555 578 588 619 714 776 795 845 901 1002 1225 1345 1576 1585 1735 1760 3705 3745 3751 3777 3830", "B3LYP-D4_atoms_Å": "Mo 0.000 0.000 0.000; O -0.117 -1.925 0.735; C -0.731 -2.813 0.008; O -0.860 -3.992 0.280; C -1.317 -2.210 -1.308; O -1.085 -0.926 -1.427; O -1.920 -2.887 -2.115; O -0.769 1.699 -0.456; O 1.544 0.001 -0.644; O -2.009 -0.085 1.248; O 0.634 0.887 1.857; H -1.313 1.751 -1.261; H -2.388 0.769 1.509; H -2.028 -0.644 2.042; H 0.118 1.646 2.185; H 0.763 0.287 2.614", "its_clusters_with_outer_waters": [{"hydrogen_bonds_given_to_the_outer_waters": 5, "hydrogen_bonds_taken_from_them": 3, "ωB97M-V_charge_on_them_e": 0.29, "B3LYP-D4_bonds_to_the_centre_Å": {"carboxyl O of C₂O₄": [2.042, 2.102], "O": [1.68], "OH": [1.914], "H₂O": [2.101, 2.304]}, "ωB97M-V_chemical_potential_less_that_with_no_outer_waters_kJ_per_mol": -20.3}], "the_first_cluster's_B3LYP-D4_atoms_Å": "Mo 0.000 0.000 0.000; O -0.234 -1.957 0.732; C -0.892 -2.788 -0.010; O -1.128 -3.957 0.262; C -1.401 -2.158 -1.345; O -1.084 -0.901 -1.478; O -2.030 -2.813 -2.155; O -0.546 1.733 -0.600; O 1.568 -0.209 -0.566; O -2.033 0.011 1.084; O 0.551 0.900 1.817; H -1.294 1.813 -1.259; H -2.297 0.893 1.448; H -2.151 -0.632 1.826; H 0.292 1.868 1.870; H 0.292 0.454 2.681; O -0.157 3.417 1.506; H 0.737 3.844 1.561; H -0.269 3.104 0.579; O -0.084 -0.356 4.025; H -0.121 0.112 4.872; H -0.968 -0.789 3.885; O -2.316 -1.627 3.254; H -2.086 -2.599 3.199; H -3.161 -1.574 3.726; O -4.243 2.994 -0.202; H -5.084 2.529 -0.076; H -3.736 2.833 0.628; O 2.402 4.291 1.675; H 2.659 4.527 2.579; H 2.883 3.448 1.479; O -2.694 2.476 2.041; H -1.839 2.959 2.059; H -3.068 2.552 2.933; O -1.608 -4.206 3.037; H -0.742 -4.340 3.490; H -1.392 -4.243 2.081; O 3.749 -0.533 2.057; H 4.371 -0.580 2.799; H 2.990 -1.106 2.324; O -2.668 2.019 -2.209; H -2.978 1.136 -2.461; H -3.308 2.333 -1.520; O 1.634 -2.161 2.835; H 1.048 -2.247 2.055; H 1.134 -1.539 3.410; O 3.653 1.983 0.925; H 4.580 2.116 0.677; H 3.631 1.099 1.367; O 0.922 -4.491 4.144; H 1.277 -3.671 3.724; H 0.972 -4.326 5.098"}], "run_times": ["a search by a learned potential (OrbMol-v2, with a cheap continuum), with single points by B3LYP-D4 in C-PCM water in PySCF, 3 runs (3 to 14 atoms): 18 to 127 s each on 8 vCPUs (AMD EPYC).", "relaxation of the likeliest forms by B3LYP-D4 in C-PCM water, in PySCF, 2 runs (14 to 19 atoms): 350 to 1,142 s each on 8 vCPUs (AMD EPYC).", "a search by a learned potential (OrbMol-v2, with a cheap continuum), with single points and forces by B3LYP-D4 in C-PCM water in PySCF (14 atoms): 196 s on 8 vCPUs (AMD EPYC).", "relaxation of the likeliest forms by B3LYP-D4 in C-PCM water, in PySCF, 2 runs (3 to 8 atoms): 17 to 76 s each on 4 vCPUs (AMD EPYC).", "vibrations by B3LYP-D4 in C-PCM water, in PySCF, 3 runs (3 to 11 atoms): 5 to 342 s each on 4 vCPUs (AMD EPYC).", "def2-TZVPD single points in PySCF, in four functionals in SMD water, and in ωB97M-V also in C-PCM and a vacuum, 13 runs (3 to 19 atoms): 11 to 1,002 s each on 4 vCPUs (AMD EPYC).", "vibrations by B3LYP-D4 in C-PCM water, in PySCF, 4 runs (13 to 19 atoms): 214 to 556 s each on 16 vCPUs (AMD EPYC, Intel Xeon).", "a search of outer waters by a learned potential (OrbMol-v2, with a cheap continuum), 8 runs (44 to 52 atoms): 547 to 1,144 s each on 32 vCPUs (AMD EPYC, Intel Xeon).", "relaxation with outer waters by B3LYP-D4 in C-PCM water, in PySCF, 13 runs (44 to 52 atoms): 292 to 1,419 s each on 16 vCPUs (AMD EPYC, Intel Xeon).", "a search of outer waters by a learned potential (OrbMol-v2, with a cheap continuum), with a closed-shell stand-in for the centre, 5 runs (47 to 52 atoms): 567 to 1,173 s each on 32 vCPUs (AMD EPYC, Intel Xeon).", "def2-TZVPD single points in PySCF, in three functionals in SMD water, 7 runs (44 to 50 atoms): 649 to 1,502 s each on 16 vCPUs (AMD EPYC, Intel Xeon).", "vibrations with outer waters by B3LYP-D4 in C-PCM water, in PySCF, 10 runs (44 to 52 atoms): 1,257 to 3,617 s each on 32 vCPUs (AMD EPYC, Intel Xeon).", "a search by a learned potential (OrbMol-v2, with a cheap continuum), with single points and forces by B3LYP-D4 in C-PCM water in PySCF (19 atoms): 1,147 s on 16 vCPUs (Intel Xeon).", "def2-TZVPD single points in PySCF, in three functionals in SMD water (52 atoms): 1,329 s on 32 vCPUs (AMD EPYC)."]}